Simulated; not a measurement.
{"formula": "Sr2PtSnO6", "space_group": "P2_1/c", "property": "Mössbauer parameters", "of": {"nucleus": "119Sn"}, "method": {"name": "r²SCAN", "program": "dft", "known_error": "In our tests its isomer shifts missed 27 measured ones by 0.12 mm/s on average, and its splittings were typically a quarter off, and too large for tin(II)."}, "notes": ["The parameters are for atoms at rest. Velocities are for the γ ray of 23.87 keV. The splitting has the sign of eQVzz, for the excited level's tabulated quadrupole moment Q of −132 mb (Stone, IAEA, INDC(NDS)-0833, 2021).", "The isomer shift is against CaSnO₃ or SnO₂, from the density at the nucleus by a straight line that is fitted to the measured shifts of 27 sites. How well it ranks similar crystals hasn't been tested.", "Spin–orbit coupling is left out, which can move the gradients at and beside Pt and Sn. In our tests it moved some heavy elements' by next to nothing, and Bi's in Bi₂Se₃ by over half.", "Where the asymmetry is near 1, the signs and Vzz's axis say little.", "The remaining notes are on the crystal's structure and ground state.", "In our tests on compounds of Rh, Ir, Pd, Pt or Au with oxygen or a halogen, the gap in r²SCAN was typically 30 to 50% narrower than HSE06's, which may itself be too wide."], "values": {"sites": {"Sn": {"isomer_shift_mm_per_s": 0.14, "quadrupole_splitting_mm_per_s": 0.06, "Vzz_1e21_V_per_m2": -0.64, "asymmetry": 0.92, "Vzz_axis": "at 32° to its shortest bond (to O)"}}}, "structure": {"cell": {"a": 5.677, "b": 5.655, "c": 9.794, "beta": 125.27}, "sites": [["Sr", "4e", 0.2429, 0.0323, 0.7491], ["Pt", "2a", 0, 0, 0], ["Sn", "2d", 0.5, 0, 0.5], ["O", "4e", 0.1748, 0.2162, 0.462], ["O", "4e", 0.2453, 0.7132, 0.4616], ["O", "4e", 0.3209, 0.0115, 0.2483]], "relaxed_in": "r²SCAN", "starting_structure": "a calculated one from the Alexandria database"}, "ground_state": {"method": "r²SCAN", "program": "dft", "energy_above_hull_meV_per_atom": 31, "magnetic_order": "none"}, "notes_on_the_results": {"notes": ["By Löwdin's projections, Sn's valence shell holds 0.75 s and 1.49 p electrons, of which the p orbital along the axis of Vzz holds 0.50 electrons, and the two across it 0.49 each on average. These counts move charge from anions to cations, so they compare only between sites with like neighbours, and to about 0.03 electron. In our tests an imbalance of under 0.2 electron followed the gradient poorly. In a few test crystals an s electron was worth about +3.6 mm/s of shift, and a p electron −0.4."]}, "run_times": {"this_property": ["r²SCAN single point with electric field gradients (20 atoms, 150 k-points): 8 s on 16 vCPUs (AMD EPYC).", "r²SCAN single point (20 atoms, 150 k-points): 12 s on 16 vCPUs (AMD EPYC).", "Together these used 5.3 vCPU-minutes."]}}